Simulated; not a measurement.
{"formula": "CsLiSO3·2H2O", "space_group": "Cm", "property": "Raman spectrum", "method": {"name": "harmonic modes at Γ, from force constants, Born charges and Raman tensors by perturbation theory in r²SCAN, with Placzek's formula for a powder's areas at 532 nm and 300 K, off resonance", "program": "The DFT code, with our own scripts for the modes, their symmetries and their areas", "known_error": "In our tests on 40 insulators, half of 110 measured Raman lines were met within 1.4%, and nine in ten within 7%; the line of largest area was the one that is measured strongest in 8 of 10 crystals (whose spectra we took from memory), and no efficiency was set against a measured one."}, "notes": ["Strongest means of largest area. Widths aren't calculated, and a narrow line may stand taller.", "Only a few kinds of bond are examined in naming a mode's motion, so it may also stretch others.", "Stability away from Γ wasn't calculated.", "The remaining notes are on the crystal's structure and ground state.", "The gap in r²SCAN is typically 20 to 30% too narrow, by our tests."], "caution": "Some of these results are doubtful; see the notes after them.", "structure": {"cell": {"a": 11.914, "b": 5.655, "c": 4.766, "beta": 108.67}, "sites": [["Cs", "2a", 0, 0, 0], ["Li", "2a", 0.3216, 0, 0.3788], ["H", "2a", 0.5413, 0, 0.4515], ["H", "2a", 0.5417, 0, 0.7859], ["H", "4b", 0.2363, 0.1347, 0.7816], ["S", "2a", 0.7405, 0, 0.2804], ["O", "2a", 0.2247, 0, 0.6454], ["O", "2a", 0.4903, 0, 0.5781], ["O", "2a", 0.6044, 0, 0.1691], ["O", "4b", 0.2763, 0.2841, 0.1341]], "relaxed_in": "r²SCAN", "starting_structure": "a measured one from the Crystallography Open Database"}, "values": {"lines_allowed_by_symmetry": 33, "strongest_line_cm-1": 3435, "strongest_line_percent_of_area": 19, "strongest_line_efficiency_1e-9_per_cm_per_sr": 39, "total_efficiency_1e-9_per_cm_per_sr": 210, "lines": [{"frequency_cm-1": 55, "symmetry": "A′", "area_percent_of_strongest": 12, "kinetic_energy_and_motion": "Cs 48%, O 34%"}, {"frequency_cm-1": 64, "symmetry": "A″", "area_percent_of_strongest": 7, "kinetic_energy_and_motion": "O 72%"}, {"frequency_cm-1": 77, "symmetry": "A″", "area_percent_of_strongest": 11, "kinetic_energy_and_motion": "O 69%, Cs 27%; shifts H₂O groups"}, {"frequency_cm-1": 84, "symmetry": "A′", "area_percent_of_strongest": 11, "kinetic_energy_and_motion": "O 50%, Cs 41%"}, {"frequency_cm-1": 107, "symmetry": "A′", "area_percent_of_strongest": 13, "kinetic_energy_and_motion": "O 68%, S 19%"}, {"frequency_cm-1": 139, "symmetry": "A″", "area_percent_of_strongest": 7, "kinetic_energy_and_motion": "O 81%; turns SO₃ groups"}, {"frequency_cm-1": 144, "symmetry": "A′", "area_percent_of_strongest": 4, "kinetic_energy_and_motion": "O 90%; shifts H₂O groups"}, {"frequency_cm-1": 202, "symmetry": "A″", "area_percent_of_strongest": "<1", "kinetic_energy_and_motion": "O 90%; shifts H₂O groups"}, {"frequency_cm-1": 205, "symmetry": "A″", "area_percent_of_strongest": 4, "kinetic_energy_and_motion": "O 85%; turns SO₃ groups"}, {"frequency_cm-1": 224, "symmetry": "A′", "area_percent_of_strongest": 9, "kinetic_energy_and_motion": "O 77%; shifts H₂O groups"}, {"frequency_cm-1": 254, "symmetry": "A′", "area_percent_of_strongest": 7, "kinetic_energy_and_motion": "O 77%; shifts H₂O groups"}, {"frequency_cm-1": 272, "symmetry": "A′", "area_percent_of_strongest": 5, "kinetic_energy_and_motion": "O 72%"}, {"frequency_cm-1": 416, "symmetry": "A″", "area_percent_of_strongest": 7, "kinetic_energy_and_motion": "Li 56%, O 39%"}, {"frequency_cm-1": 424, "symmetry": "A′", "area_percent_of_strongest": 10, "kinetic_energy_and_motion": "Li 57%, O 37%"}, {"frequency_cm-1": 482, "symmetry": "A″", "area_percent_of_strongest": 8, "kinetic_energy_and_motion": "O 56%, Li 29%; bends SO₃ groups"}, {"frequency_cm-1": 488, "symmetry": "A′", "area_percent_of_strongest": 12, "kinetic_energy_and_motion": "Li 50%, O 45%"}, {"frequency_cm-1": 494, "symmetry": "A′", "area_percent_of_strongest": 4, "kinetic_energy_and_motion": "O 48%, Li 44%"}, {"frequency_cm-1": 571, "symmetry": "A″", "area_percent_of_strongest": 28, "kinetic_energy_and_motion": "H 92%; turns H₂O groups"}, {"frequency_cm-1": 626, "symmetry": "A′", "area_percent_of_strongest": 3, "kinetic_energy_and_motion": "O 62%, S 27%; bends SO₃ groups"}, {"frequency_cm-1": 737, "symmetry": "A″", "area_percent_of_strongest": 4, "kinetic_energy_and_motion": "H 97%; turns H₂O groups"}, {"frequency_cm-1": 751, "symmetry": "A′", "area_percent_of_strongest": 4, "kinetic_energy_and_motion": "H 87%; turns H₂O groups"}, {"frequency_cm-1": 783, "symmetry": "A″", "area_percent_of_strongest": 4, "kinetic_energy_and_motion": "H 97%; turns H₂O groups"}, {"frequency_cm-1": 839, "symmetry": "A″", "area_percent_of_strongest": 2, "kinetic_energy_and_motion": "H 98%; turns H₂O groups"}, {"frequency_cm-1": 840, "symmetry": "A′", "area_percent_of_strongest": 2, "kinetic_energy_and_motion": "H 92%; turns H₂O groups"}, {"frequency_cm-1": 933, "symmetry": "A″", "area_percent_of_strongest": 20, "kinetic_energy_and_motion": "O 57%, S 40%; stretches S–O antisymmetrically"}, {"frequency_cm-1": 933, "symmetry": "A′", "area_percent_of_strongest": 12, "kinetic_energy_and_motion": "O 59%, S 40%; stretches S–O antisymmetrically"}, {"frequency_cm-1": 954, "symmetry": "A′", "area_percent_of_strongest": 37, "kinetic_energy_and_motion": "O 72%, S 27%; stretches S–O symmetrically"}, {"frequency_cm-1": 1660, "symmetry": "A′", "area_percent_of_strongest": "<1", "kinetic_energy_and_motion": "H 94%; bends H₂O groups"}, {"frequency_cm-1": 1689, "symmetry": "A′", "area_percent_of_strongest": 5, "kinetic_energy_and_motion": "H 93%; bends H₂O groups"}, {"frequency_cm-1": 3303, "symmetry": "A′", "area_percent_of_strongest": 49, "kinetic_energy_and_motion": "H 92%; stretches O–H antisymmetrically"}, {"frequency_cm-1": 3343, "symmetry": "A′", "area_percent_of_strongest": 39, "kinetic_energy_and_motion": "H 96%; stretches O–H symmetrically"}, {"frequency_cm-1": 3424, "symmetry": "A″", "area_percent_of_strongest": 83, "kinetic_energy_and_motion": "H 92%; stretches O–H antisymmetrically"}, {"frequency_cm-1": 3435, "symmetry": "A′", "area_percent_of_strongest": 100, "kinetic_energy_and_motion": "H 96%; stretches O–H symmetrically"}], "optical_modes_by_where_symmetry_allows_them": {"Raman and infrared": "20A′ + 13A″"}, "mean_electronic_permittivity": 2.39}, "ground_state": {"method": "r²SCAN", "program": "dft", "energy_above_hull_meV_per_atom": 45, "magnetic_order": "none"}, "notes_on_the_results": {"notes": ["The line at 3424 cm⁻¹ is 83% as strong as the strongest, so a small error could make them change places.", "In the vibration at 3435 cm⁻¹, with the largest move of an atom taken as 0.1 Å, the first-order changes of length include +0.01 to +0.10 Å for O–H (0.98 Å long).", "For the three strongest lines, the sites with at least 15% of the kinetic energy are: H3 (95%) in the A′ line at 3435 cm⁻¹; H3 (92%) in the A″ line at 3424 cm⁻¹; H2 (59%) and H1 (32%) in the A′ line at 3303 cm⁻¹. An element's sites are numbered in the structure's order.", "Polar modes are given at their transverse frequencies, with only the Raman area that is scattered within about 15 cm⁻¹ of those. Their longitudinal and oblique waves scatter at other frequencies, up to 3465 cm⁻¹, and are left out of the lines, the total and the shares."]}, "run_times": {"this_property": ["r²SCAN DFPT Γ-point phonons, permittivity and Born charges with their ground state (12 atoms, 60 k-points, further k-points of its own for the field's response): 18 s on 16 vCPUs (AMD EPYC).", "r²SCAN DFPT Raman tensors and χ⁽²⁾ with their ground state (12 atoms, 36 k-points, 80-point k-mesh for the density and further k-points of its own for the field's response): 41 s on 16 vCPUs (AMD EPYC).", "Together these used 16 vCPU-minutes."]}}